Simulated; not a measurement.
{"material": "amorphous Hf₆₄Al₃₆ oxide", "family": "amorphous high-κ oxides", "design": {"base": "Al", "second": "Hf", "second_percent": 64, "third": null, "third_percent": 0, "fourth": null, "fourth_percent": 0, "nitrogen": 0}, "nominal_atomic_percent": {"Al": 12.77, "Hf": 22.7, "O": 64.54}, "method": "One cell of this glass, which learned potentials quenched from the melt and DFT then relaxed. One cell's values scatter about the glass's. Springs kept the hot anions from pairing. So fast a quench leaves more disorder than a real glass has, and the composition may really crystallise or unmix. VASP then calculated the cells in r²SCAN+rVV10 at one k-point, without spin. A cell counts as relaxed if no force is over 0.15 eV/Å. A learned potential proposes how the ions follow a strain or a field, and directions in which it slides are pinned. That can leave one cell's modulus a fifth too high. The moduli are Voigt's averages, an upper bound. Neighbours are counted within 1.32 times the cation's usual distance to its three nearest anions, and their means are over the cations. The mean bond length averages each kind of bond's median. The formation energy is from the elements' crystals and molecules, whose runs had their own cutoff and k-meshes, with no correction. The electrons' responses are plain r²SCAN's. The spectrum is of independent electrons on a finer mesh, with the empty bands raised by HSE06's shift. Tauc's line is fitted where α is 30,000 to 200,000 per cm, and no gap is given where it ends well below the cells' lowest transitions. The index is at 633 nm, from ε∞ in a finite field, with that spectrum's dispersion.", "check_against_measurements": {"summary": "Against measurements on dense films and bulk glasses of oxides and oxynitrides, this method's mean error, and its root-mean-square error in a change, were: density 1% low and 5% (45 cases); Young's modulus 18% low and 21% (29 cases); index 1% high and 3% (34 cases); dielectric constant κ 3% low and 37% (76 cases); Tauc gap 13% low and 23% (31 cases, and 1 with no value). Over amorphous materials of all sorts, they were 1% high and 2% for 50 bond lengths, and 1% high and 13% for 53 coordination numbers. No formation energy or thermal conductivity was compared.", "properties": {"density": {"bar": "met", "least_change_taken_as_resolved": "12%"}, "Young's modulus": {"bar": "missed, with an error in a change of 21% (23% among films), against a bar of 11% and 64% for predicting no change", "least_change_taken_as_resolved": "26%"}, "refractive index": {"bar": "missed, with an error in a change of 4.1% among films, against a bar of 3.5% and 19% for predicting no change", "least_change_taken_as_resolved": "7%"}, "dielectric constant κ": {"bar": "missed, with an error in a change of 37% (45% among films), against a bar of 15% and 90% for predicting no change", "least_change_taken_as_resolved": "57%"}, "Tauc gap": {"bar": "missed, with an error in a change of 23%, against a bar of 9% and 39% for predicting no change", "least_change_taken_as_resolved": "26%"}, "mean bond length": {"bar": "missed, with an error in a change of 2.7% among films, against a bar of 2% and 22% for predicting no change", "least_change_taken_as_resolved": "4%"}, "mean coordination number": {"bar": "missed, with an error in a change of 13% (15% among films), against a bar of 10% and 69% for predicting no change", "least_change_taken_as_resolved": "17%"}}}, "atoms_in_the_cell": {"Al": 14, "Hf": 23, "O": 67}, "density_g_per_cm3": 7.73, "youngs_modulus_gpa": 157.875, "mean_coordination": 5.649, "mean_bond_length_angstrom": 2.017, "formation_energy_ev_per_atom": -3.574, "bulk_modulus_gpa": 156.527, "shear_modulus_gpa": 59.267, "failures": [], "structure_from_the_learned_potential": {"cubic_cell_side_angstrom": 10.617, "positions_angstrom": {"Al": [[1.342, 3.405, 3.867], [4.04, 5.29, 1.209], [10.02, 2.94, 6.042], [0.555, 5.17, 1.521], [10.194, 8.35, 2.784], [4.863, 7.04, 9.244], [6.865, 2.383, 5.468], [9.895, 5.027, 7.651], [7.121, 4.127, 2.764], [9.58, 5.725, 4.45], [7.054, 5.133, 5.676], [2.282, 7.647, 1.405], [3.942, 4.423, 5.307], [1.764, 6.405, 4.18]], "Hf": [[0.268, 8.041, 6.755], [9.95, 2.131, 1.576], [6.273, 10.432, 7.629], [2.229, 10.585, 7.956], [6.757, 0.591, 2.747], [1.995, 3.222, 7.616], [4.477, 10.036, 0.346], [9.871, 1.191, 8.539], [3.931, 0.892, 5.238], [2.265, 2.468, 0.073], [9.811, 0.408, 4.737], [5.206, 4.034, 8.558], [3.97, 8.173, 6.608], [8.373, 4.664, 10.465], [9.881, 8.79, 9.964], [4.981, 6.952, 3.786], [7.111, 7.9, 1.057], [7.694, 8.417, 4.91], [4.506, 2.582, 2.577], [1.919, 6.163, 9.441], [2.034, 0.23, 2.599], [7.352, 1.462, 10.326], [7.504, 7.349, 8.042]], "O": [[3.77, 2.736, 9.075], [4.196, 10.159, 6.885], [5.166, 8.03, 0.063], [8.353, 0.953, 1.588], [6.543, 3.719, 6.616], [5.979, 5.948, 8.325], [9.242, 2.554, 10.167], [3.593, 4.394, 7.027], [4.821, 0.628, 3.379], [3.489, 1.106, 1.122], [3.871, 6.852, 2.13], [0.319, 9.904, 8.414], [7.849, 5.027, 4.075], [8.481, 3.724, 1.724], [9.775, 9.15, 5.557], [5.531, 8.354, 5.206], [1.348, 1.623, 8.941], [2.12, 5.851, 0.929], [6.714, 3.369, 9.71], [3.205, 7.245, 4.896], [0.438, 6.641, 5.302], [2.048, 8.861, 6.81], [9.222, 8.393, 1.311], [2.663, 4.829, 4.092], [5.404, 4.649, 2.434], [1.209, 7.9, 10.448], [1.738, 4.18, 9.433], [9.098, 10.614, 10.001], [5.57, 8.349, 8.056], [1.126, 7.407, 2.755], [9.139, 7.363, 3.797], [3.509, 3.631, 1.18], [7.816, 8.264, 9.82], [2.932, 9.28, 1.63], [7.81, 1.166, 8.168], [9.371, 4.694, 5.964], [5.978, 0.967, 5.972], [3.234, 9.966, 9.451], [2.505, 10.371, 4.483], [10.571, 2.07, 3.58], [4.439, 2.859, 4.767], [5.855, 0.247, 9.591], [6.262, 9.772, 1.472], [7.583, 9.164, 6.868], [6.678, 2.584, 3.647], [0.235, 4.964, 3.323], [8.602, 2.089, 5.366], [9.544, 7.801, 8.19], [0.903, 1.008, 0.975], [2.533, 2.163, 3.293], [0.885, 3.472, 1.319], [10.082, 5.631, 0.261], [3.332, 7.096, 8.29], [7.968, 10.292, 4.112], [0.128, 10.005, 3.124], [2.756, 1.579, 6.757], [7.724, 6.705, 6.091], [7.157, 5.939, 0.739], [0.707, 6.051, 7.836], [5.998, 1.888, 1.268], [10.527, 1.108, 6.499], [8.503, 5.462, 8.576], [5.348, 5.511, 5.13], [6.7, 7.683, 3.108], [1.096, 3.421, 5.646], [4.242, 5.492, 10.044], [10.318, 3.295, 7.806]]}}, "structure_relaxed_by_dft": {"cubic_cell_side_angstrom": 10.607, "positions_angstrom": {"Al": [[1.344, 3.402, 3.862], [4.043, 5.285, 1.21], [10.006, 2.932, 6.025], [0.55, 5.152, 1.501], [10.189, 8.341, 2.778], [4.851, 7.035, 9.234], [6.856, 2.379, 5.465], [9.872, 5.019, 7.636], [7.121, 4.129, 2.75], [9.571, 5.72, 4.435], [7.071, 5.13, 5.671], [2.282, 7.638, 1.407], [3.957, 4.421, 5.303], [1.763, 6.395, 4.178]], "Hf": [[0.267, 8.024, 6.749], [9.948, 2.111, 1.571], [6.257, 10.421, 7.627], [2.225, 10.581, 7.947], [6.751, 0.592, 2.76], [1.986, 3.224, 7.595], [4.479, 10.026, 0.358], [9.856, 1.196, 8.534], [3.93, 0.893, 5.235], [2.273, 2.454, 0.062], [9.806, 0.398, 4.738], [5.19, 4.041, 8.558], [3.957, 8.162, 6.61], [8.36, 4.643, 10.438], [9.861, 8.792, 9.952], [4.969, 6.955, 3.788], [7.104, 7.895, 1.055], [7.678, 8.411, 4.905], [4.503, 2.588, 2.568], [1.893, 6.149, 9.442], [2.045, 0.224, 2.602], [7.339, 1.452, 10.321], [7.493, 7.349, 8.037]], "O": [[3.775, 2.717, 9.07], [4.186, 10.152, 6.883], [5.156, 8.017, 0.066], [8.339, 0.96, 1.597], [6.545, 3.718, 6.606], [5.975, 5.949, 8.321], [9.235, 2.555, 10.156], [3.597, 4.387, 7.02], [4.806, 0.621, 3.368], [3.493, 1.108, 1.132], [3.867, 6.848, 2.127], [0.309, 9.905, 8.418], [7.849, 5.032, 4.057], [8.481, 3.716, 1.713], [9.768, 9.139, 5.556], [5.52, 8.355, 5.207], [1.345, 1.629, 8.926], [2.114, 5.841, 0.931], [6.709, 3.368, 9.7], [3.197, 7.231, 4.902], [0.433, 6.624, 5.299], [2.041, 8.845, 6.823], [9.209, 8.383, 1.309], [2.669, 4.822, 4.094], [5.402, 4.645, 2.426], [1.203, 7.901, 10.444], [1.751, 4.169, 9.42], [9.075, 0.009, 10.007], [5.554, 8.341, 8.051], [1.133, 7.411, 2.765], [9.134, 7.36, 3.791], [3.491, 3.635, 1.189], [7.8, 8.276, 9.808], [2.937, 9.267, 1.633], [7.798, 1.162, 8.158], [9.35, 4.686, 5.95], [5.97, 0.963, 5.962], [3.234, 9.975, 9.449], [2.494, 10.349, 4.492], [10.563, 2.074, 3.583], [4.449, 2.855, 4.765], [5.846, 0.242, 9.586], [6.273, 9.773, 1.463], [7.572, 9.159, 6.865], [6.676, 2.585, 3.638], [0.242, 4.958, 3.307], [8.588, 2.075, 5.365], [9.535, 7.792, 8.183], [0.913, 0.993, 0.966], [2.53, 2.159, 3.295], [0.878, 3.459, 1.299], [10.092, 5.612, 0.215], [3.317, 7.081, 8.292], [7.959, 10.286, 4.115], [0.125, 10.002, 3.108], [2.75, 1.58, 6.746], [7.732, 6.706, 6.086], [7.162, 5.927, 0.745], [0.698, 6.035, 7.823], [5.99, 1.886, 1.266], [10.526, 1.111, 6.494], [8.482, 5.456, 8.559], [5.359, 5.512, 5.128], [6.692, 7.688, 3.107], [1.093, 3.424, 5.642], [4.25, 5.477, 10.035], [10.297, 3.29, 7.796]]}}, "run_times": ["melt and quench on the learned potential PET-MAD-S 1.6, 6 runs (96 to 104 atoms): 3,373 to 3,731 s each on 4 vCPUs (Intel Xeon).", "r²SCAN+rVV10 relaxation in VASP, 6 runs (96 to 104 atoms): 254 to 562 s each on 16 vCPUs (AMD EPYC, Intel Xeon).", "r²SCAN response to a field in VASP, 4 runs (96 to 104 atoms): 673 to 1,293 s each on 16 vCPUs (AMD EPYC, Intel Xeon).", "r²SCAN+rVV10 force constants in VASP, 4 runs (96 to 104 atoms): 468 to 662 s each on 16 vCPUs (AMD EPYC).", "r²SCAN+rVV10 elastic constants in VASP, 6 runs (96 to 104 atoms): 765 to 1,369 s each on 16 vCPUs (AMD EPYC, Intel Xeon).", "HSE06 levels in VASP, 4 runs (96 to 104 atoms): 140 to 217 s each on 16 vCPUs (AMD EPYC, Intel Xeon).", "r²SCAN optical spectrum in VASP, 4 runs (96 to 104 atoms): 490 to 588 s each on 16 vCPUs (AMD EPYC, Intel Xeon)."]}